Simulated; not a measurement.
{"formula": "In2Pa2S5", "space_group": "Cmce", "property": "orbital make-up of the electronic states", "method": {"name": "r²SCAN+rVV10, with Löwdin's projections of the states", "program": "our DFT code", "known_error": "In our tests on 61 crystals, our DFT code and VASP agreed within 0.05 eV on a centre and 1 point on a share nine times in ten, but another choice of orbitals often changes a share by 10 to 60% of itself, and typically moves a centre by 0.1 eV, or by 0.3 for an early metal's d and 0.7 for a metal's p."}, "notes": ["Our DFT code projects the states on free atoms' orbitals, made orthogonal by Löwdin's method, and our own script averages over energy, so counts and shares are approximate.", "A shell's centre is the mean energy of the middle 80% of its filled states, over all its element's atoms, and its marks are the means around their 10% and 90% points. Its count includes its share of the bonds, so a formally empty shell has one too.", "Energies are from the Fermi level, and states are counted down to −12 eV, or −17 for In 5s, In 5p, Pa 6d and S 3p. A shell may have gaps between its marks, so its centre is a mean and needn't be a level. Weight in a distant band can pull a mark far out, and the centre too.", "In reality the 5f states of Pa are much changed by spin–orbit coupling and by correlation, which are left out, so their figures are only a rough guide.", "Densities of states are of both spins, and are converged to about 5%, except beside narrow peaks and in dips. Those at the Fermi level are averaged over about 0.1 eV, so beside a steep edge they take in its tail.", "The rest of the states lies in shells that aren't named, such as most elements' outer s, or in no orbital, as between the atoms. Most metals' empty p shells aren't projected on, so their neighbours' counts and shares take in part of that weight.", "The d shell of Pa is wide enough to take in part of the neighbours' states, so its weight in the filled states and at the Fermi level can be too high.", "These states are calculated without spin–orbit coupling, which would split In 5p.", "The remaining notes are on the crystal's structure and ground state.", "Few compounds of Pa have been made, so a missing competing phase is likelier than usual.", "A partly filled 5f shell has several states in r²SCAN, and a calculation can end in one that is up to 0.1 eV per atom above the lowest, with another gap and another ranking of the magnetic orders.", "r²SCAN puts the filled 5f levels of protactinium too high and the empty ones too low, which can close a gap, and then makes its magnetic order unreliable.", "r²SCAN+rVV10 can give a metal moments that are too large, or that the real one lacks, and can choose the wrong order."], "caution": "The crystal's structure or ground state is in some doubt; see the notes after the results.", "structure": {"cell": {"a": 15.43, "b": 7.557, "c": 7.543}, "sites": [["In", "8d", 0.203, 0, 0], ["Pa", "8f", 0, 0.1588, 0.3414], ["S", "4a", 0, 0, 0], ["S", "16g", 0.113, 0.148, 0.6477]], "relaxed_in": "r²SCAN+rVV10", "starting_structure": "a calculated one from the Alexandria database"}, "values": {"filled_shells": {"In 5s": {"electrons_per_atom": 1.8, "centre_eV": -3.86, "lower_mark_eV": -6.6, "upper_mark_eV": -1.7}, "In 5p": {"electrons_per_atom": 0.9, "centre_eV": null, "lower_mark_eV": null, "upper_mark_eV": -2.7}, "Pa 6d": {"electrons_per_atom": 2.5, "centre_eV": null, "lower_mark_eV": null, "upper_mark_eV": -2.1}, "Pa 5f": {"electrons_per_atom": 1.7, "centre_eV": -1.9, "lower_mark_eV": -4.5, "upper_mark_eV": -0.2}, "S 3p": {"electrons_per_atom": 4.4, "centre_eV": -3.93, "lower_mark_eV": -5.9, "upper_mark_eV": -2.2}}, "states_at_the_fermi_level_per_eV_per_atom": 0.2, "mean_states_per_eV_per_atom_in_ranges_from_the_fermi_level": {"−1.5 to 0 eV": 0.17, "−0.3 to 0 eV": 0.37, "0 to 0.3 eV": 0.68, "0 to 1.5 eV": 1.76}, "shares_at_the_fermi_level_percent": {"Pa 5f": 81, "Pa 6d": 8, "In 5p": 5, "S 3p": 4, "the rest": 2}, "states_at_the_fermi_level_per_eV_per_atom_of_its_element": {"In 5s": 0.003, "In 5p": 0.042, "Pa 6d": 0.069, "Pa 5f": 0.74, "S 3p": 0.014}}, "ground_state": {"method": "r²SCAN+rVV10", "program": "our DFT code", "energy_above_hull_meV_per_atom": 102, "magnetic_order": "ferromagnetic", "kind_of_order_is_decided_in_this_method": false}, "notes_on_the_results": {"notes": ["Part of In 5p lies far down, among the s bands, which pull its lower mark down to −13.5 eV, and can pull its centre too, which comes out at −5.57 eV, so neither is given as a value.", "Part of Pa 6d lies far down, among the s bands, which pull its lower mark down to −13.6 eV, and can pull its centre too, which comes out at −5.88 eV, so neither is given as a value.", "Within 1.5 eV of the Fermi level the density of states, per eV and atom and averaged over about 0.1 eV, is highest (2.95) at +0.85 eV. It stays above half of that from +0.43 to +1.33 eV. Unaveraged, it is under 0.002, as in a gap or a very light band, from about −0.63 to −0.33 eV.", "The remaining notes are on the crystal's structure and ground state.", "The ground state's moments on protactinium are the spins alone, without the orbital moments that spin–orbit coupling brings. The real moments on protactinium, and their order, may be quite different, or they may vanish.", "The magnetic order is undecided, since the lowest states are too close to rank with confidence.", "Spin–orbit coupling takes the ground state's density of states at the Fermi level from 0.20 to 0.44 per eV per atom."]}, "run_times": {"this_property": ["Our DFT code, r²SCAN+rVV10 single point with density of states (18 atoms, 180 k-points, 900-point k-mesh for the density of states, spin-polarised): 3.9 min on 16 vCPUs (Intel Xeon)."]}}